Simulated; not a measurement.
{"material": "Cmcm SrSn(111) on Pm-3n Cr₃Si(110)", "family": "joints between two conductors", "design": {"substrate": "Cr3Si", "film": "SrSn", "fit": 1}, "method": "One abrupt interface between two stoichiometric slabs in vacuum, at 0 K, with the film strained to the substrate. Indices are on the axes of each space group's standard setting. Each crystal was relaxed beforehand in r²SCAN+rVV10 in VASP. The learned potential PET-MAD ranked its faces and endings, and with D3 chose the arrangement, and but for magnetic metals and some other magnets set the film's thinning and inner displacements and each slab's far face, which DFT holds as they are. r²SCAN+rVV10 in our DFT code (PAW, 480 eV, dipole correction) relaxed up to 6 Å on each side of the interface, and the same atoms of each slab alone, for up to three pairs of endings. The values are those of the pair with the highest work of separation less the cost of its two cuts, which is the potential's less what the bare slabs gain in DFT.", "check_against_measurements": {"summary": "The works were compared with published values for 30 pairs. The 6 pairs of solid elements, whose values rest on estimated surface energies, were 0.27 J/m² off (root mean square), but the 24 of a metal on a carbide, nitride or boride, mostly measured as liquid drops and then raised by 28% (the median by which the solid metals' calculated surface energies exceed their liquids' measured surface tensions), were 1.3 J/m² too high on average, and their differences hardly beat predicting none (1.15 against 1.26 J/m²). The work functions of 41 faces, nearly all of elements, were 0.31 eV off, and 0.11 eV too low on average. Works between other compounds, and the distance, are unchecked. About a fifth of the library was added after this comparison: most of its magnets, ordered alloys and semimetals, every crystal of over 24 atoms, and those with Pr, Nd or a noble gas.", "properties": {"work of separation": {"bar": "missed, with an error in a change of 1.18 J/m², against a bar of 0.45 and 1.44 for predicting no change", "least_change_taken_as_resolved": "1.45 J/m²"}, "contact potential": {"bar": "missed, with an error in a change of 0.41 eV, against a bar of 0.30 and 0.82 for predicting no change", "least_change_taken_as_resolved": "0.45 eV"}}}, "warnings": ["Nothing tests how far the two crystals would react in time, or whether this interface could be grown. Other faces, endings or oxygen contents can give very different values."], "caution": "Some of these results are doubtful; see the notes after them.", "substrate": {"formula": "Cr3Si", "space_group": "Pm-3n", "lattice_lengths_A": [4.466, 4.466, 4.466], "face": "(110)", "cells_in_the_ending": 1, "outer_planes_before_relaxing": "Cr₂, Cr₂ at 0.8 Å, Cr₂ at 1.6 Å, Si₂ at 2.4 Å", "on_the_relaxed_bare_face": "each element's outermost atom lies at a depth of 0.0 Å for Cr and 2.3 Å for Si", "bare_work_function_eV": 4.23}, "film": {"formula": "SrSn", "space_group": "Cmcm", "lattice_lengths_A": [5.071, 12.067, 4.5], "face": "(111)", "cells_in_the_ending": 1, "outer_planes_before_relaxing": "SrSn, SrSn at 1.0 Å", "on_the_relaxed_bare_face": "each element's outermost atom lies at a depth of 0.0 Å for Sn and 0.1 Å for Sr", "note": "The lattice lengths are the unstrained crystal's, and the bare levels the strained film's.", "bare_work_function_eV": 3.45}, "fit": "2 cells of SrSn(111) on 3 of Cr₃Si(110), with [11-2] along [1-11], in 84.6 Å² and 128 atoms; the film is strained by +2.9% and −3.2% in the plane and +0.1% along its normal", "values": {"work_of_separation_J_per_m2": 2.52, "shortest_distance_across_A": 2.64, "contact_potential_eV": -0.78}, "standard_errors": {}, "definitions": {"work_of_separation_J_per_m2": "The energy to part the interface into two relaxed slabs, with the film still strained.", "shortest_distance_across_A": "The shortest distance between an atom of the substrate and one of the film.", "contact_potential_eV": "The film's work function less the substrate's, on the bare faces that join."}, "search": ["the learned potential PET-MAD, with D3's dispersion, relaxed 64 placings of 3 pairs of endings, and has a work of separation of 2.47 J/m² for this one", "Cr₃Si ends, before relaxing and in one cell of its face, in Cr₂, Cr₂ at 0.8 Å, Cr₂ at 1.6 Å, Si₂ at 2.4 Å", "SrSn ends, before relaxing and in one cell of its face, in SrSn, SrSn at 1.0 Å"], "other_endings": ["in the same DFT with Cr₃Si ending in Si, Cr₂ at 0.8 Å, Cr₂ at 1.6 Å, Cr₂ at 2.4 Å (the cut goes through a plane of Si₂, and leaves it partly filled, with Si), which ranks 0.56 J/m² behind: contact potential −1.33 eV and work of separation 1.95 J/m², with a bare work function of 4.77 eV for Cr₃Si and Sn–Si nearest across (its joined cell's furthest atom, of Sn, moved 2.70 Å; less sure, for a rearranged joined cell and the start of a reaction or of mixing)", "in the same DFT with Cr₃Si ending in Si₂, Cr₂ at 0.8 Å, Cr₂ at 1.6 Å, Cr₂ at 2.4 Å, which ranks 0.95 J/m² behind: contact potential −1.22 eV and work of separation 1.63 J/m², with a bare work function of 4.66 eV for Cr₃Si and Sn–Si nearest across (its joined cell's furthest atom, of Sr, moved 0.42 Å)"], "bonding": "shortest distance across 2.64 Å (Sn–Cr, the film's atom first); contacts within 1.17 times their covalent radii and 0.7 Å of both atoms' shortest: Sn–Cr 22.5 per nm² at 2.64–2.99 Å, Sr–Cr 10.6 per nm² at 2.83–3.56 Å", "structure": {"cell_A": [[4.466, 6.316, 0.0], [-8.932, 6.316, 0.0], [0.0, 0.0, 38.4]], "symbols": "Si Si Cr Cr Cr Cr Cr Cr Si Si Cr Cr Cr Cr Cr Cr Si Si Cr Cr Cr Cr Cr Cr Si Si Cr Cr Cr Cr Cr Cr Si Si Cr Cr Cr Cr Cr Cr Si Si Cr Cr Cr Cr Cr Cr Si Si Cr Cr Cr Cr Cr Cr Si Si Cr Cr Cr Cr Cr Cr Si Si Cr Cr Cr Cr Cr Cr Si Si Cr Cr Cr Cr Cr Cr Si Si Cr Cr Cr Cr Cr Cr Si Si Cr Cr Cr Cr Cr Cr Sn Sr Sr Sn Sn Sr Sr Sn Sn Sr Sr Sn Sn Sr Sr Sn Sn Sr Sr Sn Sn Sr Sr Sn Sn Sr Sr Sn Sn Sr Sr Sn", "substrate_atoms": 96, "positions_from_the_learned_potential_A": [[-4.46, 6.3, 7.1], [-2.23, 9.49, 7.1], [-6.7, 5.57, 7.78], [-4.46, 10.22, 7.78], [-3.35, 7.9, 8.61], [-1.11, 7.89, 8.61], [-2.23, 10.32, 9.37], [-4.47, 11.79, 9.37], [-4.47, 9.48, 10.17], [-2.23, 6.31, 10.17], [-2.23, 8.68, 10.94], [-4.47, 7.11, 10.94], [-3.35, 11.05, 11.74], [-5.58, 4.74, 11.74], [-2.23, 7.11, 12.52], [-4.47, 8.68, 12.52], [-4.47, 6.32, 13.31], [-2.23, 9.47, 13.31], [-6.7, 5.51, 14.1], [-4.46, 10.26, 14.11], [-3.36, 7.9, 14.91], [-1.12, 7.89, 14.89], [-2.24, 10.24, 15.7], [-4.46, 11.83, 15.69], [-4.46, 9.47, 16.49], [-2.24, 6.34, 16.44], [-2.23, 8.63, 17.38], [-4.48, 7.13, 17.42], [-3.28, 11.05, 18.06], [-5.62, 4.72, 17.92], [-2.35, 6.65, 18.87], [-4.45, 8.62, 18.8], [-4.46, 12.61, 7.1], [2.24, 3.18, 7.1], [2.24, 5.57, 7.78], [0.0, 3.9, 7.78], [1.12, 1.58, 8.61], [-5.58, 7.89, 8.61], [2.23, 4.0, 9.37], [0.0, 5.47, 9.37], [0.0, 3.16, 10.17], [-6.7, 6.31, 10.17], [-6.7, 8.68, 10.94], [-0.0, 0.8, 10.94], [1.11, 4.74, 11.74], [-5.58, 11.05, 11.74], [-6.7, 7.11, 12.52], [0.0, 2.37, 12.52], [0.0, 0.0, 13.31], [2.23, 3.16, 13.31], [2.24, 5.51, 14.1], [0.0, 3.96, 14.08], [-7.81, 7.89, 14.88], [-5.57, 7.9, 14.9], [2.25, 3.96, 15.66], [-0.0, 5.53, 15.66], [-0.0, 3.15, 16.38], [-6.7, 6.32, 16.4], [-6.72, 8.66, 17.33], [0.01, 0.81, 17.31], [1.15, 4.72, 17.9], [3.29, 4.75, 18.05], [-6.77, 7.11, 18.65], [-0.15, 2.57, 18.67], [0.0, 6.3, 7.1], [-2.23, 3.18, 7.1], [-2.23, 5.57, 7.78], [-4.46, 3.9, 7.78], [1.12, 7.9, 8.61], [-1.11, 1.58, 8.61], [-2.23, 4.0, 9.37], [-4.47, 5.47, 9.37], [-4.47, 3.16, 10.17], [2.23, 6.31, 10.17], [-2.23, 2.36, 10.94], [-0.0, 7.11, 10.94], [-3.35, 4.74, 11.74], [-1.12, 4.74, 11.74], [2.23, 7.11, 12.52], [-0.0, 8.68, 12.52], [0.0, 6.32, 13.31], [-2.23, 3.16, 13.31], [-2.24, 5.53, 14.09], [-4.47, 3.96, 14.1], [1.12, 7.89, 14.87], [-1.12, 1.57, 14.86], [-2.23, 3.98, 15.63], [-4.47, 5.51, 15.66], [0.0, 9.45, 16.4], [2.24, 6.33, 16.42], [-2.22, 2.36, 17.28], [-0.01, 7.12, 17.37], [-3.36, 4.73, 17.92], [-1.11, 4.72, 17.92], [2.24, 7.19, 18.68], [0.26, 8.79, 18.68], [2.43, 3.5, 31.3], [-6.02, 6.5, 31.15], [-3.07, 9.09, 30.48], [4.01, 5.7, 30.34], [-4.38, 6.72, 28.12], [-6.2, 9.68, 27.91], [-7.67, 5.9, 27.21], [-2.77, 8.87, 27.01], [-4.56, 9.91, 24.99], [-4.07, 6.49, 24.72], [1.09, 2.67, 23.75], [-7.3, 5.74, 23.94], [-2.62, 6.84, 21.65], [-4.38, 10.08, 21.77], [0.59, 5.99, 20.7], [2.02, 3.07, 20.08], [-4.27, 3.5, 31.3], [0.68, 6.5, 31.15], [-0.84, 2.77, 30.48], [-2.68, 5.7, 30.34], [2.32, 6.72, 28.12], [-3.97, 3.36, 27.91], [-0.98, 5.9, 27.21], [-0.54, 2.56, 27.01], [-2.28, 3.48, 24.68], [2.65, 6.48, 24.71], [-1.18, 9.07, 23.93], [-0.62, 5.7, 23.76], [-0.1, 0.25, 20.13], [-2.25, 3.51, 20.97], [-5.64, 5.99, 20.97], [-1.88, 9.23, 20.05]], "relaxed_positions_A": [[-4.46, 6.3, 7.1], [-2.23, 9.49, 7.1], [-6.7, 5.57, 7.78], [-4.46, 10.22, 7.78], [-3.35, 7.9, 8.61], [-1.11, 7.89, 8.61], [-2.23, 10.32, 9.37], [-4.47, 11.79, 9.37], [-4.47, 9.48, 10.17], [-2.23, 6.31, 10.17], [-2.23, 8.68, 10.94], [-4.47, 7.11, 10.94], [-3.35, 11.05, 11.74], [-5.58, 4.74, 11.74], [-2.23, 7.11, 12.52], [-4.47, 8.68, 12.52], [-4.47, 6.32, 13.31], [-2.23, 9.47, 13.31], [-6.7, 5.51, 14.11], [-4.47, 10.27, 14.13], [-3.36, 7.89, 14.9], [-1.12, 7.89, 14.89], [-2.24, 10.22, 15.73], [-4.46, 11.85, 15.72], [-4.44, 9.47, 16.51], [-2.24, 6.36, 16.46], [-2.22, 8.62, 17.42], [-4.46, 7.12, 17.45], [-3.31, 11.05, 18.08], [-5.58, 4.74, 17.94], [-2.47, 6.71, 18.89], [-4.51, 8.72, 18.84], [-4.46, 12.61, 7.1], [2.24, 3.18, 7.1], [2.24, 5.57, 7.78], [0.0, 3.9, 7.78], [1.12, 1.58, 8.61], [-5.58, 7.89, 8.61], [2.23, 4.0, 9.37], [0.0, 5.47, 9.37], [0.0, 3.16, 10.17], [-6.7, 6.31, 10.17], [-6.7, 8.68, 10.94], [-0.0, 0.8, 10.94], [1.11, 4.74, 11.74], [-5.58, 11.05, 11.74], [-6.7, 7.11, 12.52], [0.0, 2.37, 12.52], [0.0, 0.0, 13.31], [2.23, 3.16, 13.31], [2.24, 5.51, 14.11], [0.01, 3.97, 14.1], [-7.81, 7.89, 14.89], [-5.58, 7.9, 14.92], [2.25, 3.95, 15.68], [-0.0, 5.55, 15.68], [0.01, 3.14, 16.4], [-6.71, 6.31, 16.44], [-6.71, 8.65, 17.34], [-0.01, 0.81, 17.35], [1.12, 4.73, 17.92], [3.28, 4.72, 18.04], [-6.71, 7.09, 18.7], [-0.19, 2.59, 18.72], [0.0, 6.3, 7.1], [-2.23, 3.18, 7.1], [-2.23, 5.57, 7.78], [-4.46, 3.9, 7.78], [1.12, 7.9, 8.61], [-1.11, 1.58, 8.61], [-2.23, 4.0, 9.37], [-4.47, 5.47, 9.37], [-4.47, 3.16, 10.17], [2.23, 6.31, 10.17], [-2.23, 2.36, 10.94], [-0.0, 7.11, 10.94], [-3.35, 4.74, 11.74], [-1.12, 4.74, 11.74], [2.23, 7.11, 12.52], [0.0, 8.68, 12.52], [0.0, 6.32, 13.31], [-2.23, 3.16, 13.31], [-2.24, 5.52, 14.1], [-4.48, 3.97, 14.11], [1.12, 7.89, 14.89], [-1.11, 1.58, 14.88], [-2.23, 3.96, 15.64], [-4.48, 5.53, 15.69], [-0.01, 9.43, 16.45], [2.24, 6.33, 16.45], [-2.22, 2.36, 17.3], [-0.01, 7.1, 17.41], [-3.33, 4.72, 17.93], [-1.14, 4.71, 17.91], [2.16, 7.22, 18.74], [0.28, 8.8, 18.76], [2.38, 3.54, 31.46], [-6.07, 6.54, 31.31], [-3.12, 9.13, 30.64], [3.97, 5.74, 30.5], [-4.42, 6.76, 28.28], [-6.25, 9.72, 28.07], [-7.72, 5.93, 27.37], [-2.82, 8.91, 27.17], [-4.6, 9.93, 25.13], [-4.09, 6.53, 24.85], [1.05, 2.73, 23.9], [-7.33, 5.79, 24.1], [-2.66, 6.86, 21.78], [-4.41, 10.14, 21.89], [0.55, 6.02, 20.83], [2.01, 3.09, 20.14], [-4.32, 3.54, 31.46], [0.63, 6.54, 31.31], [-0.89, 2.81, 30.64], [-2.73, 5.74, 30.5], [2.28, 6.76, 28.28], [-4.02, 3.4, 28.07], [-1.02, 5.93, 27.37], [-0.59, 2.6, 27.17], [-2.31, 3.54, 24.84], [2.62, 6.51, 24.85], [-1.2, 9.13, 24.02], [-0.65, 5.77, 23.92], [-0.1, 0.19, 20.08], [-2.25, 3.53, 21.08], [-5.71, 6.0, 21.11], [-1.97, 9.25, 20.06]], "largest_force_eV_per_A": 0.06}, "notes_on_the_results": {"warnings": ["The joined cell has rearranged, moving an atom of Sn in SrSn by 1.7 Å, and another search could end elsewhere.", "The crystals have begun to react or mix, and the values include that. These atoms have lost at least half of their shortest bonds to their own crystal, and are bonded to the other: 1 Sn of SrSn (from Sn to Cr)."]}, "run_times": ["structure search with the learned potential PET-MAD and D3 (128 atoms): 429 s on 16 vCPUs (AMD EPYC).", "r²SCAN+rVV10 relaxation of a slab in our DFT code, 7 runs (32 to 128 atoms): 71 to 711 s each on 16 vCPUs (AMD EPYC).", "r²SCAN+rVV10 single point of a slab in our DFT code, 7 runs (32 to 128 atoms): 38 to 304 s each on 16 vCPUs (AMD EPYC, Intel Xeon)."]}